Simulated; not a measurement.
{"property": "how strain changes a hop's barrier", "host": "polar Hf0.5Zr0.5O2 with its cations ordered", "formula": "HfZrO4", "defect": "an interstitial Br", "symbol": "Br_i", "method": "Plane-wave PAW DFT, in a supercell of 144 sites with one k-point away from Γ, Gaussian smearing of 0.01 eV and no symmetry, at 0 K and without vibrations, dispersion or spin–orbit coupling. The starts are the lowest form and the highest saddle of the lowest path for long-range travel that a search with elastic bands had found in r²SCAN, without strain and with an older build. r²SCAN relaxed the atoms to 0.005 eV/Å without strain, and to 0.01 at each strain of the series. The saddle, to twice those forces, came from a minimum-mode search that tested its curvature and order once but not its ends, and was mostly followed by relaxations across that mode and our own Newton steps along it. HSE06 and PBEsol each moved the atoms again, without strain. Each method has its own lattice and elastic constants, and its cutoff's middle is 570 eV in r²SCAN, 510 eV in HSE06 and 510 eV in PBEsol. Each relaxed cell was searched for lower electronic states. A strained one starts from the unstrained structure and magnetic order, so another form may come lower under strain. Dipoles come from the stress less the perfect supercell's, averaged over the defect's own symmetry. Charged formation energies have Kumagai and Oba's correction, with r²SCAN's static permittivity and its slope in the strain. Their dipoles take the band edge's own slope, in place of the program's estimated offset. A barrier is a plain difference of energies.", "known_error": "This kind missed its check against measurements. The main methods missed five measured migration volumes, all small, by 93% of their mean size on average. Only one was in a host with a gap, germanium, where r²SCAN has the right sign but over twice the size. No saddle's anisotropy was checked. A migration volume can depend on the supercell's size, mostly in oxides and Ge. In r²SCAN a larger supercell changed 13 of 77 migration volumes by over 10% and 0.5 Å³, with a median of 19% among those. Ten of them were among the 32 in oxides, and two among the five in Ge.", "definitions": "Strain and stress are positive in tension. The conventional cell's a lies along x and its b in the plane of x and y, and tensors are listed as xx, yy, zz, yz, xz and xy. The elastic dipole is minus the formation energy's slope in the strain, with the atoms' chemical potentials fixed. The relaxation volume is that energy's slope in the pressure, where 1 Å³ is 6.24 meV/GPa. It's the crystal's change of volume at a fixed number of sites. An atom's listed neighbours are only its nearest, and may leave out bonds that are over about a tenth longer. A charged defect's values depend on where its electrons go, and have the Fermi level tied to the valence band's top unless they name the conduction band. Where a strain splits either edge, dipoles and slopes take its mean. The barrier is the saddle's energy over the lowest form's, which needn't lie beside it, and leaves out the defect's formation. The migration dipole is the saddle's less the mean over the lowest form's orientations, and a positive migration volume means that pressure raises the barrier. Under biaxial strain the crystal is a film on the named plane with a free face, and under uniaxial stress a bar along the named direction with free sides, both by linear elasticity.", "notes": ["In its lowest form the added Br has taken a site of O, and the lattice nearby has made room for the O that it ousted.", "Another saddle on the path lay within 0.15 eV of this one, and could become the highest under strain.", "Another form lay within 0.15 eV of the lowest, and could fall below it under strain.", "This charge needn't be the stable one at a given Fermi level.", "The series changes the barrier by more than the margin at which the search met another path's top. No such rival was strained, so at the larger strains this needn't be the barrier to travel.", "Without strain, one such path runs only along one line, or any equivalent one, and the search found none as low that spreads further."], "host_crystal": {"space_group": "Pc", "a_b_c_Å": {"r²SCAN": [5.265, 5.051, 5.078], "HSE06": [5.256, 5.046, 5.072], "PBEsol": [5.242, 5.034, 5.056]}, "β_in_r²SCAN_degrees": 90.2, "volume_per_atom_Å3": {"r²SCAN": 11.25, "HSE06": 11.21, "PBEsol": 11.12}, "bulk_modulus_GPa": {"r²SCAN": 214, "HSE06": 215, "PBEsol": 215}, "elastic_constants_in_r²SCAN_GPa": {"C11": 374, "C12": 143, "C13": 108, "C15": -1, "C22": 404, "C23": 130, "C25": 3, "C33": 395, "C35": 2, "C44": 92, "C46": -2, "C55": 89, "C66": 130}, "band_gap_eV": {"r²SCAN": 4.47, "HSE06": 5.63, "PBEsol": 3.93}, "gap_under_pressure_meV_per_GPa": {"r²SCAN": 13.0, "HSE06": 10.9, "PBEsol": 14.0}}, "lowest_form": {"charge": 1, "net_spin_μB": 0, "structure_in_r²SCAN": {"point_group_within_0.1_Å": "1", "in_words": "One Br has 2 Hf at 2.44 to 2.51 Å, 1 Zr at 2.63 Å, 6 O at 2.63 to 2.92 Å and 1 Zr at 3.08 Å, and lies 0.37 Å from a site of O, which in the perfect crystal has 3 neighbours at a mean 2.11 Å. One O has 1 O at 1.46 Å, 1 Zr at 2.12 Å and 1 Hf at 2.17 Å, and lies 0.79 Å from a site of O, which in the perfect crystal has 3 neighbours at a mean 2.11 Å. One O has 1 O at 1.46 Å and 2 Hf at 2.08 to 2.13 Å, and lies 0.77 Å from a site of O, which in the perfect crystal has 3 neighbours at a mean 2.11 Å. The host's other largest moves are Hf by 0.47 Å, Hf by 0.40 Å and O by 0.33 Å.", "nearest_atoms_Å": ["Br 1.84 0.35 0.15", "O -0.82 0.03 -0.77", "O -1.02 -0.38 0.61", "Hf -0.29 1.57 0.66", "Zr -0.35 -1.50 -2.16", "Hf -2.83 -1.51 0.64", "Hf 2.72 -1.88 0.65", "O 0.32 0.41 2.65", "O 0.97 2.65 -0.78", "Zr 2.27 1.38 -2.22", "O 4.36 -0.60 -0.05", "O 3.63 2.23 -0.79", "O 3.05 -0.60 2.52", "Zr 2.18 1.20 3.10"]}, "Bader_charges_and_volumes_in_r²SCAN": "Br -0.58 e and 19.8 Å³; O -0.72 e and 9.5 Å³; O -0.72 e and 9.7 Å³; the perfect host's Hf +2.73 e and 9.8 Å³; the perfect host's O -1.36 e and 12.0 Å³; the perfect host's Zr +2.70 e and 9.9 Å³", "elastic_dipole_eV": {"r²SCAN": [24.6, 23.5, 27.3, -3.3, -5.4, -6.6], "HSE06": [24.4, 23.8, 27.9, -3.6, -5.6, -6.6], "PBEsol": [23.7, 21.5, 24.5, -3.0, -5.2, -6.1]}, "relaxation_volume_Å3": {"r²SCAN": 18.9, "HSE06": 19.0, "PBEsol": 17.4}, "relaxation_volume_with_the_Fermi_level_at_the_conduction_band_Å3": {"r²SCAN": 21.0, "HSE06": 20.8, "PBEsol": 19.7}}, "saddle": {"charge": 1, "net_spin_μB": 0, "structure_in_r²SCAN": {"point_group_within_0.1_Å": "1", "in_words": "One Br lies between the sites, with 1 O at 1.83 Å and 1 Zr at 2.43 Å. One O has 1 Br at 1.83 Å, 1 Hf at 2.10 Å and 1 Zr at 2.29 Å, and lies 0.92 Å from a site of O, which in the perfect crystal has 3 neighbours at a mean 2.11 Å. The host's other largest moves are Zr by 0.66 Å, O by 0.54 Å, O by 0.40 Å and O by 0.34 Å.", "nearest_atoms_Å": ["O 0.16 -0.28 -0.86", "Br -0.16 0.28 0.86", "Hf -0.25 1.30 -2.17", "Zr -0.57 -2.06 0.39", "O -1.05 -0.38 2.95", "O 1.66 0.41 2.75", "O -1.75 -3.06 -0.86"]}, "Bader_charges_and_volumes_in_r²SCAN": "Br +0.20 e and 15.9 Å³; O -1.02 e and 10.1 Å³", "elastic_dipole_eV": {"r²SCAN": [20.1, 18.3, 31.4, 5.4, 6.4, 8.4], "HSE06": [20.3, 19.0, 32.3, 5.6, 6.9, 8.1], "PBEsol": [18.9, 16.7, 28.7, 5.1, 5.5, 8.5]}, "relaxation_volume_Å3": {"r²SCAN": 17.5, "HSE06": 17.8, "PBEsol": 16.2}, "relaxation_volume_with_the_Fermi_level_at_the_conduction_band_Å3": {"r²SCAN": 19.6, "HSE06": 19.5, "PBEsol": 18.5}}, "hop": {"largest_moves_between_its_ends": "Br by (-1.2, -0.1, 0.7) Å", "barrier_eV": {"r²SCAN": 1.13, "HSE06": 1.25, "PBEsol": 0.89}, "migration_dipole_eV": {"r²SCAN": [-4.5, -5.2, 4.1, 5.4, 11.9, 8.4], "HSE06": [-4.1, -4.7, 4.3, 5.6, 12.5, 8.1], "PBEsol": [-4.8, -4.8, 4.1, 5.1, 10.7, 8.5]}, "migration_volume_Å3": {"r²SCAN": -1.4, "HSE06": -1.2, "PBEsol": -1.2}, "slopes_of_the_barrier": {"meV_per_%_of_biaxial_strain": {"(0 0 1)": {"r²SCAN": 121, "HSE06": 115, "PBEsol": 122}}, "meV_per_%_of_strain_under_uniaxial_stress": {"[1 0 0]": {"r²SCAN": 33, "HSE06": 33, "PBEsol": 38}}}, "classical_rates_with_an_assumed_prefactor_of_1e13_per_s": {"at_400_°C": {"log10_of_hops_per_s": {"r²SCAN": 4.6, "HSE06": 3.7, "PBEsol": 6.4}, "factor_at_1_GPa_of_pressure": {"r²SCAN": 1.2, "HSE06": 1.1, "PBEsol": 1.1}, "range_of_the_methods_in_decades": 2.7}}}, "agreement_of_the_methods": "Each of the defect's volumes and slopes has 3 methods. Of the 7 that aren't close to zero, they agree on every sign, and their range is a median 8% of the largest size.", "series_in_r²SCAN": {"hydrostatic_pressure": {"volume_change_%": [-1.5, 0.0, 1.5], "pressure_GPa": [3.35, 0.0, -3.07], "lowest_form": {"mean_distance_from_Br_to_its_2_nearest_Hf_Å": [2.466, 2.476, 2.488]}, "saddle": {"mean_distance_from_Br_to_its_1_nearest_O_Å": [1.826, 1.831, 1.836]}, "barrier_eV": [1.099, 1.128, 1.155]}, "biaxial_strain_on_(0 0 1)": {"strain_%": [-2.0, -1.0, 0.0, 1.0, 2.0], "stress_GPa": [-10.07, -4.84, 0.0, 4.34, 8.03], "volume_change_per_unit_strain": 1.4, "lowest_form": {"mean_distance_from_Br_to_its_2_nearest_Hf_Å": [2.447, 2.461, 2.476, 2.493, 2.511]}, "saddle": {"mean_distance_from_Br_to_its_1_nearest_O_Å": [1.828, 1.829, 1.831, 1.833, 1.837]}, "barrier_eV": [0.858, 1.0, 1.128, 1.242, 1.342]}, "uniaxial_stress_along_[1 0 0]": {"strain_%": [-1.0, 0.0, 1.0], "stress_GPa": [-3.23, 0.0, 3.01], "volume_change_per_unit_strain": 0.53, "lowest_form": {"mean_distance_from_Br_to_its_2_nearest_Hf_Å": [2.472, 2.476, 2.481]}, "saddle": {"mean_distance_from_Br_to_its_1_nearest_O_Å": [1.834, 1.831, 1.829]}, "barrier_eV": [1.092, 1.128, 1.158]}}, "run_times": ["r²SCAN relaxation and search for lower states of the perfect supercell, in the DFT code (144 atoms): 185 s on 8 vCPUs (AMD EPYC).", "r²SCAN relaxation and search for lower states, in the DFT code (145 atoms): 228 s on 8 vCPUs (AMD EPYC).", "r²SCAN relaxations and searches for lower states under strain of the perfect supercell, in the DFT code, 3 runs (144 atoms): 378 to 863 s each on 8 vCPUs (AMD EPYC).", "r²SCAN relaxations and searches for lower states under strain, in the DFT code (145 atoms): 10,883 s on 8 vCPUs (Intel Xeon).", "r²SCAN saddle search and search for lower states, in the DFT code (145 atoms): 992 s on 8 vCPUs (AMD EPYC).", "r²SCAN saddle searches and searches for lower states under strain, in the DFT code (145 atoms): 8,426 s on 8 vCPUs (Intel Xeon).", "HSE06 relaxation and search for lower states of the perfect supercell, in the DFT code (144 atoms): 38 s on one H100.", "HSE06 relaxation and search for lower states, in the DFT code (145 atoms): 2,261 s on 16 vCPUs (Intel Xeon).", "HSE06 saddle search and search for lower states, in the DFT code (145 atoms): 1,717 s on 16 vCPUs (AMD EPYC).", "PBEsol relaxation and search for lower states of the perfect supercell, in the DFT code (144 atoms): 92 s on 8 vCPUs (AMD EPYC).", "PBEsol relaxation and search for lower states, in the DFT code (145 atoms): 182 s on 8 vCPUs (Intel Xeon).", "PBEsol saddle search and search for lower states, in the DFT code (145 atoms): 283 s on 8 vCPUs (AMD EPYC)."]}